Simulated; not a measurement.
{"formula": "Rb2Li2P2Se6", "space_group": "C2/m", "property": "Bader charges", "method": {"name": "r²SCAN+rVV10, with Bader's analysis of the density", "program": "our DFT code", "known_error": "In our tests on over 100 crystals, our DFT code's and VASP's mean charges of an element differed by 0.01 e in the median, and by about 0.3 e at most, in perchlorates, where our DFT code's match a calculation with all the electrons."}, "notes": ["A Bader charge is not an oxidation state: in a salt it's usually smaller, and in an alloy it also counts how the atoms share the space.", "Our own script averages the atoms' charges, and gives any maximum of the density on a bond between two like atoms of a non-metal or metalloid to those atoms.", "The remaining notes are on the crystal's structure and ground state.", "The gap in r²SCAN+rVV10 is typically 20 to 30% too narrow, by our tests."], "values": {"mean_charges_e": {"Rb": 0.83, "Li": 0.88, "P": 0.41, "Se": -0.71}, "mean_basin_volumes_Å3": {"Rb": 29.7, "Li": 4.1, "P": 14.7, "Se": 39.7}}, "structure": {"cell": {"a": 12.624, "b": 7.436, "c": 7.36, "beta": 97.92}, "sites": [["Rb", "4i", 0.159, 0, 0.3494], ["Li", "4g", 0, 0.3091, 0], ["P", "4i", 0.4799, 0, 0.345], ["Se", "4i", 0.369, 0, 0.7698], ["Se", "8j", 0.1079, 0.2519, 0.7315]], "relaxed_in": "r²SCAN+rVV10", "starting_structure": "a calculated one from the Alexandria database"}, "ground_state": {"method": "r²SCAN+rVV10", "program": "our DFT code", "energy_above_hull_meV_per_atom": 39, "magnetic_order": "none"}, "notes_on_the_results": {"notes": ["The basins leave out 2% of the cell, where the density is under 0.001 electrons per bohr³."]}, "run_times": {"this_property": ["Our DFT code, r²SCAN+rVV10 single point with Bader charges (12 atoms, 5×5×5 k-mesh): 11 s on 16 vCPUs (Intel Xeon)."]}}